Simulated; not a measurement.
{"formula": "YBi2RuO8", "space_group": "Cmmm", "property": "magnetic ground state among collinear orders", "method": {"name": "r²SCAN", "program": "dft", "known_error": "On oxides and halides that come out as metals without a U in our tests, it told rightly whether a magnet has a net moment or is an antiferromagnet in 25 of 44, and gave moments to 32 of 38 that have no magnetic order. Its competing phases and elements may have used any of our builds. Put on one zero, their energies agreed within 0.13 meV per atom in nine of ten, but about one magnetic run in fifty ended in another state."}, "notes": ["The moments are spins alone, and a site's is that within a sphere whose radius is about 0.4 of its atom's shortest bond. That holds only a third to three quarters of a 4d or 5d ion's spin.", "A label such as O2 counts that element's sites, in the structure's order.", "The values with spin–orbit coupling rest on a further run, with no atom moved and the spins started along c. All the others leave it out.", "Without a U, r²SCAN can turn an insulating oxide or halide with moments into a metal.", "The magnetic orders were compared without spin–orbit coupling, which is strong on Ru, and can change which is lowest.", "r²SCAN can give a metal moments that are too large, or that the real one lacks, and can choose the wrong order."], "caution": "Some of these results are doubtful; see the notes after them.", "values": {"magnetic_order": "antiferromagnetic", "kind_of_order_is_decided_in_this_method": true, "net_moment_μB_per_formula_unit": 0.0, "site_moments_μB": {"Ru": [1.4, -1.4], "O2": [0.05, -0.05], "O3": [0.11, -0.11]}, "with_spin_orbit": {"sizes_of_spin_moments_μB": {"Ru": 1.39}}, "without_it_on_the_same_k_points": {"sizes_of_spin_moments_μB": {"Ru": 1.4}}, "list_of_orders": [{"order": "the ground state's order (spins opposed in all of the Ru–Ru pairs at 4.95 Å and none at 6.76 Å)", "energy_meV_per_magnetic_atom": -69}, {"order": "spins opposed in half of the Ru–Ru pairs at 4.95 Å and none at 6.76 Å", "energy_meV_per_magnetic_atom": -18.6}, {"order": "spins opposed in half of the Ru–Ru pairs at 4.95 Å and all at 6.76 Å", "energy_meV_per_magnetic_atom": -15.3}, {"order": "spins opposed in none of the Ru–Ru pairs at 4.95 Å and all at 6.76 Å", "energy_meV_per_magnetic_atom": -6.2}, {"order": "parallel spins", "energy_meV_per_magnetic_atom": 0}]}, "structure": {"cell": {"a": 6.97, "b": 7.039, "c": 6.762}, "sites": [["Y", "2a", 0, 0, 0], ["Bi", "4l", 0, 0.5, 0.2575], ["Ru", "2d", 0, 0, 0.5], ["O", "4i", 0, 0.316, 0], ["O", "4j", 0, 0.2779, 0.5], ["O", "8o", 0.1843, 0, 0.2785]], "relaxed_in": "r²SCAN", "starting_structure": "a calculated one from the Alexandria database"}, "ground_state": {"method": "r²SCAN", "program": "dft", "energy_above_hull_meV_per_atom": 97}, "notes_on_the_results": {"notes": ["By their coarse meshes of k-points, the list's energies can be several meV off.", "The crystal's relaxation began in space group P2/m with 12 atoms in the primitive cell, and ended within 0.03 Å of the higher symmetry of space group Cmmm.", "Spins are opposed in all of the Ru–Ru pairs at 4.95 Å and in none at 6.76 Å. The spins form alternating (010) layers, 3.5 Å apart.", "This is the lowest state found from seven collinear starts. The list's distances and energies, per Ru, are from rougher runs with fewer k-points, on the structure relaxed from parallel spins. With the two compared states relaxed and with the full k-points, this state lies 71 meV per Ru below parallel spins. The list leaves out further states, from +0.6 up."]}}